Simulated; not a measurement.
{"subject": "A step of wet etching: the Si–H bond of SiH(SiH₃)₂–H, attacked in water by HF, with 1 further water molecule", "context": "The cluster is a free molecule that stands for one site of silicon, with no lattice to hold it. The etchant is met in dilute HF. Clusters and etchants are crossed systematically, so this needn't be a workable etch, and one step's rate isn't a film's etch rate.", "cluster_smiles": "[SiH3][SiH:1]([SiH3])[H:2]", "etchant_smiles": "[FH:3]", "numbered_atoms": "1 is the centre, 2 leaves it, and 3 or an atom like it attacks. Protons on N, O, S and halogens are free to move, so the names are of the starting forms.", "total_charge": 0, "method": {"search": "A learned potential (OrbMol-v2), with a correction for the solvent that we fitted to DFT, searched at random for the complexes, intermediates and saddles, with protons passing directly or by way of the other molecules. It kept only paths on which the named etchant breaks the named bond, though a water may bind the centre too, and which leave the cluster's other bonds whole. So an attack by another of the molecules, on another bond or on a capping group may be faster. Most of that search ran on a quicker network that we taught to copy the potential, which then refined the lowest. All structures are closed shells, so no path by way of radicals, or of the solid's own electrons and holes, was searched.", "structures_and_vibrations": "B3LYP-D4 in PySCF, in a C-PCM continuum of water with SMD's radii (but at least 2 Å for metals), then converged the lowest candidates, followed each saddle downhill to both its ends by relaxations in short steps, and gave the vibrations, by differences of its forces. Its basis is def2-SVP on H to F, and def2-TZVP on heavier atoms without the main groups' f functions, with diffuse functions on N, chalcogens and halogens. Every structure, vibration and energy here is from DFT or beyond. ", "energies": "Final energies are single points by PySCF, in the def2-TZVPD basis with density fitting, in SMD's continuum of water at 25 °C, with SMD18's radii for Br and I and at least 2 Å for each metal. Elements past Kr have def2's scalar-relativistic core potentials, and there is no other relativity, no spin–orbit coupling and no counterpoise correction. The second continuum is C-PCM, with 1.2 times the van der Waals radii (1.32 Å for H, and at least 2.4 Å for metals) and no surface tensions. The values in a vacuum are on the same structures. There most ions with two or more negative charges don't bind their last electrons, which only the basis holds in. CCSD(T) is a composite estimate of its basis limit in a vacuum, with ωB97M-V's solvation energy added: Hartree–Fock in quadruple zeta, MP2's correlation extrapolated from triple and quadruple zeta (both by PySCF), and Psi4's DLPNO-CCSD(T) less its local MP2 in triple zeta, with its normal cut-offs, but for a tight one on pairs and looser ones on triples. The bases are jun-cc-pV(n+d)Z for H, B to F and Al to Cl, cc-pwCVnZ for the d block, and aug-cc-pwCVnZ less its highest diffuse shell for the heavier p block, with core potentials from Cu on. The d block's outer cores and the heavier p block's d shells are correlated, and other cores are frozen. On 14 small reactions of ours, the local approximation was 0.014 eV (0.6% of their mean size) from canonical CCSD(T) on average, and at most 0.04 eV (3%), and bound every complex a little too weakly. ωB97M-V was repeated in def2-QZVPPD, as a check of the basis. Psi4 repeated ωB97M-V as a second code, with PCMSolver's IEF-PCM on the same spheres, in the median of five tilings. It began from PySCF's orbitals in a small basis, and took from PySCF SMD's surface tensions and any core potentials' integrals.", "charges_and_bond_orders": "Charges, Wiberg's bond orders (both in intrinsic atomic orbitals) and frontier levels are ωB97M-V's in SMD. Atoms are numbered by their lines in that point's own structure, and angles are in degrees.", "free_energies": "A free energy adds to each method's energy the zero-point and thermal terms of a rigid rotor and harmonic oscillator, with Grimme's free-rotor entropy for soft modes, at 1 mol/L. Each state is the lowest arrangement that was found for it, with no symmetry number or entropy of conformers, so values are for one bond. Changes of conformer and of hydrogen bonds, the moves of protons away from an intermediate's centre or within the reactants' and products' complexes, and a metal's uptake of water are all taken to be fast.", "barriers_and_rates": "The barrier is the largest rise in free energy along the path, from the separate reactants, their complex, or any intermediate that is reached before that rise's top. B3LYP-D4, with estimated thermal terms, judges which minima off the path are so reached. But where such a minimum seemed deep enough to raise the barrier, and its way in lay within about 30 kJ/mol of that top, ωB97M-V at 25 °C settles it for all methods. Every method's barrier is along the path that is lowest by ωB97M-V, which needn't be its own lowest. Rates are Eyring's, with no tunnelling or recrossing. The continuum is that of pure water at 25 °C at every temperature, which is a rough stand-in for a hot or concentrated bath, and its own entropy is counted in the energy. Bringing molecules together costs a gas's entropy here, so a barrier from the separate reactants probably grows too fast with temperature, by roughly 15 kJ/mol in 100 K, and these rates give no reliable activation energy."}, "known_errors": "These calculations missed their check against measurements, in every method. On 31 measured rates of molecules in water, ωB97M-V's barriers are 13 kJ/mol (17%) off on average, which is over a hundredfold in rate. It orders 49 of 53 clearly different pairs of molecules' rates rightly, but its differences are about as far off as the measured ones are large. Against 19 etch rates of Si, Ge and their compounds, each taken as one site's barrier, it's 27 kJ/mol (30%) off, and orders only 16 of 21 clear pairs rightly, so it doesn't predict selectivities. Its 22 activation energies are 30 kJ/mol (51%) too low on average. No molecule tested an oxidation, fluoride's attack on Si, or any bond of Si or Ge but Si–O, and nothing tested HfO₂, ZrO₂, a low-k film or any III–V compound but AlN. For Si–Si and Si–H bonds, ωB97M-V's barriers are 4 kJ/mol (5%) off on average against five etch rates of silicon, in baths with no oxidant. In our own tests, three new searches in place of the one, with an earlier and less thorough way of following them up, moved 102 barriers by 4 kJ/mol (6%) on average, 13 of them by over 10, and by at most 26. Converging and vibrating the structures again in a triple-zeta basis on every atom moved 21 smaller cases' barriers by 1.2 kJ/mol (1.4%) on average, and by at most 4. The forces leave out the grid's response. Adding it, on a finer grid, moved 34 structures' free energies by 0.3 kJ/mol on average (0.4% of a typical barrier), and by at most 3.", "separate_reactants": {"about": "The zero of every level is the cluster alone at 1 mol/L, and the etchant together with its waters at 1 mol/L, each in the continuum.", "cluster": {"centre": "Si2", "centre's_charge": 0.2, "centre's_neighbours": [{"atoms": "Si2–H7", "group": "H, which leaves", "length_ang": 1.489, "bond_order": 0.96, "charge": -0.11}, {"atoms": "Si2–Si1", "group": "SiH₃", "length_ang": 2.347, "bond_order": 1.01, "charge": 0.4, "angle_from_the_leaving_atom": 110}, {"atoms": "Si2–Si3", "group": "SiH₃", "length_ang": 2.348, "bond_order": 1.01, "charge": 0.4, "angle_from_the_leaving_atom": 110}, {"atoms": "Si2–H8", "group": "H", "length_ang": 1.489, "bond_order": 0.96, "charge": -0.11, "angle_from_the_leaving_atom": 108}], "highest_filled_eV": -9.796, "lowest_empty_eV": 1.121}, "etchant_with_its_waters": {"molecules": "HF + H₂O", "highest_filled_eV": -12.33}}, "mechanism": "direct: no adduct of the new group was found to lie on the path", "lowest_path_found": [{"point": "the reactants' complex", "molecules": "Si₃H₈ + HF + H₂O", "free_energy_at_25_C_kJ_per_mol": {"ωB97M-V": 27.9, "PBE0-D3(BJ)": 27.2, "r²SCAN-D4": 27.3, "LC-ωPBE-D3(BJ)": 27.3, "CCSD(T)": 29.8, "ωB97M-V in C-PCM": 33.5}, "energy_without_thermal_terms_by_ωB97M-V_kJ_per_mol": -12.3, "centre": "Si2", "centre's_charge": 0.19, "centre's_neighbours": [{"atoms": "Si2–H4", "group": "H, which leaves", "length_ang": 1.489, "bond_order": 0.96, "charge": -0.11}, {"atoms": "Si2–Si1", "group": "SiH₃", "length_ang": 2.348, "bond_order": 1.01, "charge": 0.4, "angle_from_the_leaving_atom": 109}, {"atoms": "Si2–Si3", "group": "SiH₃", "length_ang": 2.347, "bond_order": 1.01, "charge": 0.4, "angle_from_the_leaving_atom": 109}, {"atoms": "Si2–H10", "group": "H", "length_ang": 1.488, "bond_order": 0.96, "charge": -0.11, "angle_from_the_leaving_atom": 108}], "imaginary_modes_counted_as_real_per_cm": ["26i"]}, {"point": "saddle 1", "what": "Between the two ends of its descents, Si2–F5 forms, Si2–H4 breaks and H15 moves from F5 to H4.", "unstable_mode_per_cm": "136i", "that_mode_mostly_changes": ["H4–H15"], "free_energy_at_25_C_kJ_per_mol": {"ωB97M-V": 146.5, "PBE0-D3(BJ)": 143.0, "r²SCAN-D4": 132.8, "LC-ωPBE-D3(BJ)": 153.9, "CCSD(T)": 160.1, "ωB97M-V in C-PCM": 163.9}, "energy_without_thermal_terms_by_ωB97M-V_kJ_per_mol": 105.8, "centre": "Si2", "centre's_charge": 0.6, "centre's_neighbours": [{"atoms": "Si2–H4", "group": "H, which leaves", "length_ang": 1.593, "bond_order": 0.6, "charge": -0.26}, {"atoms": "Si2–Si1", "group": "SiH₃", "length_ang": 2.343, "bond_order": 0.97, "charge": 0.33, "angle_from_the_leaving_atom": 101}, {"atoms": "Si2–Si3", "group": "SiH₃", "length_ang": 2.396, "bond_order": 0.89, "charge": 0.28, "angle_from_the_leaving_atom": 84}, {"atoms": "Si2–F5", "group": "F", "length_ang": 1.736, "bond_order": 0.42, "charge": -0.67, "hydrogen_bonds_accepted": 0, "angle_from_the_leaving_atom": 83}, {"atoms": "Si2–H10", "group": "H", "length_ang": 1.518, "bond_order": 0.82, "charge": -0.21, "angle_from_the_leaving_atom": 152}], "other_changing_bonds": [{"atoms": "H4–H15", "length_ang": 1.216, "bond_order": 0.17}], "other_imaginary_modes_counted_as_real_per_cm": ["74i"]}, {"point": "the products' complex", "molecules": "Si₃H₇F + H₂ + H₂O", "free_energy_at_25_C_kJ_per_mol": {"ωB97M-V": -36.8, "PBE0-D3(BJ)": -20.4, "r²SCAN-D4": -32.9, "LC-ωPBE-D3(BJ)": -27.8, "CCSD(T)": -32.0, "ωB97M-V in C-PCM": -38.8}, "energy_without_thermal_terms_by_ωB97M-V_kJ_per_mol": -60.1, "centre": "Si2", "centre's_charge": 0.73, "centre's_neighbours": [{"atoms": "Si2–H4", "group": "H₂, which leaves", "length_ang": 5.181, "bond_order": 0, "charge": 0.01}, {"atoms": "Si2–Si1", "group": "SiH₃", "length_ang": 2.351, "bond_order": 0.97, "charge": 0.37}, {"atoms": "Si2–Si3", "group": "SiH₃", "length_ang": 2.35, "bond_order": 0.97, "charge": 0.38}, {"atoms": "Si2–F5", "group": "F", "length_ang": 1.666, "bond_order": 0.55, "charge": -0.62, "hydrogen_bonds_accepted": 0}, {"atoms": "Si2–H10", "group": "H", "length_ang": 1.482, "bond_order": 0.92, "charge": -0.15}], "imaginary_modes_counted_as_real_per_cm": ["28i"]}], "barrier": {"at_25_C_kJ_per_mol": {"ωB97M-V": 146.5, "PBE0-D3(BJ)": 143.0, "r²SCAN-D4": 132.8, "LC-ωPBE-D3(BJ)": 153.9, "CCSD(T)": 160.1, "ωB97M-V in C-PCM": 163.9}, "range_over_the_methods_kJ_per_mol": 31.1, "that_range_as_percent_of_ωB97M-V's_barrier": 21, "by_ωB97M-V_it_runs": "from the separate reactants to saddle 1", "its_parts_by_ωB97M-V_kJ_per_mol": {"energy_in_a_vacuum": 182.3, "the_continuum": -76.5, "zero_point_energy": 1.3, "thermal_enthalpy": 0.7, "minus_T_times_entropy": 38.7}, "the_same_rise_by_the_structures'_B3LYP-D4_kJ_per_mol": 165.5, "the_same_rise_in_repeats_kJ_per_mol": {"ωB97M-V/def2-QZVPPD": 147.0, "ωB97M-V by Psi4": 146.2}}, "rates": [{"celsius": 25, "barrier_by_ωB97M-V_kJ_per_mol": 146.5, "log10_of_the_rate_per_second_with_1_mol_per_L_of_etchant": {"ωB97M-V": -12.9, "PBE0-D3(BJ)": -12.3, "r²SCAN-D4": -10.5, "LC-ωPBE-D3(BJ)": -14.2, "CCSD(T)": -15.3, "ωB97M-V in C-PCM": -15.9}, "log10_of_the_dilute_rate_constant_from_the_separate_reactants_by_ωB97M-V_L_per_mol_s": -12.9}, {"celsius": 80, "barrier_by_ωB97M-V_kJ_per_mol": 154.2, "log10_of_the_rate_per_second_with_1_mol_per_L_of_etchant": {"ωB97M-V": -9.9, "PBE0-D3(BJ)": -9.4, "r²SCAN-D4": -7.9, "LC-ωPBE-D3(BJ)": -11.0, "CCSD(T)": -12.0, "ωB97M-V in C-PCM": -12.5}}], "net_reaction": {"about": "That bond's reaction with the neutral reagent, between separate molecules in the continuum with no explicit water, each at 1 mol/L but for water, which is pure. Against eight measured equilibria, ωB97M-V's net reactions are 28 kJ/mol (109%) too favourable for the four in which HF replaces a borate's OH, and 6 (47%) off on average for the rest. Against the NBS tables (Wagman et al., J. Phys. Chem. Ref. Data 11, Suppl. 2, 1982), ωB97M-V in SMD hydrates a lone HF 14 kJ/mol (43%) too weakly, and a water 4 kJ/mol (16%) too strongly, which by itself makes the side with HF too high.", "smiles": "F + [SiH3][SiH2][SiH3] >> F[SiH]([SiH3])[SiH3] + [H][H]", "free_energy_at_25_C_kJ_per_mol": {"ωB97M-V": -73.3, "PBE0-D3(BJ)": -63.7, "r²SCAN-D4": -78.0, "LC-ωPBE-D3(BJ)": -67.9, "CCSD(T)": -70.8, "ωB97M-V in C-PCM": -77.9}, "energy_without_thermal_terms_by_ωB97M-V_kJ_per_mol": -69.1}, "starts_in_the_search": 10223, "series": ["Si–H, with H or SiH₃ on the centre, in which what changes is the number of SiH₃ groups on the centre", "MH–H with two M′H₃ groups, in which what changes is the elements M and M′", "SiH(SiH₃)₂–H with each etchant"], "structures_ang": {"the separate cluster": ["Si 0.111 -1.782 0.814", "Si -0.860 0.305 0.353", "Si 0.521 1.559 -1.073", "H 0.327 -2.533 -0.451", "H 1.427 -1.596 1.481", "H -0.759 -2.597 1.703", "H -2.189 0.105 -0.289", "H -1.071 1.049 1.626", "H -0.070 2.893 -1.359", "H 0.709 0.839 -2.360", "H 1.854 1.757 -0.445"], "the reactants' complex": ["Si -0.849 1.567 1.040", "Si -1.300 -0.614 0.297", "Si 0.354 -2.089 1.068", "H -2.628 -1.045 0.815", "F -0.081 2.000 -2.492", "O 1.764 0.472 -1.838", "H -1.011 1.626 2.518", "H -1.771 2.558 0.427", "H 0.550 1.948 0.712", "H -1.352 -0.656 -1.189", "H 1.688 -1.663 0.566", "H 0.391 -2.086 2.554", "H 0.101 -3.480 0.606", "H 1.977 0.544 -0.893", "H 0.636 1.382 -2.218", "H 1.533 -0.463 -1.971"], "saddle 1": ["Si -0.407 0.536 1.964", "Si -0.520 0.759 -0.366", "Si 1.736 1.448 -0.784", "H 0.018 -0.668 -0.826", "F -2.043 0.133 -0.917", "O -0.975 -2.713 -0.569", "H 0.645 -0.444 2.358", "H -1.680 0.072 2.590", "H -0.064 1.837 2.607", "H -1.079 2.142 -0.650", "H 2.084 2.794 -0.223", "H 2.757 0.490 -0.251", "H 2.035 1.552 -2.249", "H -1.679 -2.816 -1.242", "H -0.541 -1.739 -0.683", "H -0.286 -3.382 -0.760"], "the products' complex": ["Si -0.183 -0.491 -2.033", "Si -0.690 -1.450 0.053", "Si -1.350 0.066 1.724", "H 1.962 2.996 -0.134", "F -2.025 -2.412 -0.209", "O 1.514 -0.048 0.583", "H 1.159 -0.923 -2.503", "H -0.196 0.991 -1.936", "H -1.186 -0.897 -3.056", "H 0.324 -2.431 0.507", "H -1.009 1.456 1.328", "H -0.684 -0.238 3.018", "H -2.823 -0.010 1.931", "H 2.316 -0.488 0.259", "H 1.248 2.996 0.132", "H 1.625 0.884 0.335"]}, "run_times": ["search by a learned potential (OrbMol-v2) plus a model of solvation, 3 runs (11 to 16 atoms): 21 to 1,140 s each on 16 vCPUs (AMD EPYC).", "convergence of saddles, with the descents to their ends, by B3LYP-D4 in C-PCM water, in PySCF, 4 runs (16 atoms): 422 to 775 s each on 4 vCPUs (AMD EPYC).", "relaxation of the lowest candidates by B3LYP-D4 in C-PCM water, in PySCF, 7 runs (2 to 16 atoms): 12 to 234 s each on 4 vCPUs (AMD EPYC).", "vibrations by B3LYP-D4 in C-PCM water, in PySCF, 3 runs (16 atoms): 132 to 204 s each on 16 vCPUs (AMD EPYC, Intel Xeon).", "vibrations by B3LYP-D4 in C-PCM water, in PySCF, 5 runs (2 to 11 atoms): 4 to 182 s each on 4 vCPUs (AMD EPYC).", "search by a learned potential (OrbMol-v2) plus a model of solvation, 3 runs (2 to 5 atoms): 11 to 243 s each on 4 vCPUs (AMD EPYC).", "def2-TZVPD single points in PySCF, in four functionals in SMD water, and in ωB97M-V also in C-PCM and a vacuum, 8 runs (2 to 16 atoms): 5 to 200 s each on 4 vCPUs (AMD EPYC).", "ωB97M-V/def2-QZVPPD single point in SMD water, in PySCF, 5 runs (5 to 16 atoms): 14 to 165 s each on 4 vCPUs (AMD EPYC)."]}